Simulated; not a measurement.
{"stack_from_the_bottom_up": "Al3Sc(111) | about 3 Cl atoms per nm² | Al3Sc(111)", "subject": "The electrical resistance and the adhesion of a join that holds foreign atoms, such as an etch, a precursor or the air leaves, as at the floor of a via in a chip's wiring.", "series": ["Conductors on both sides of about 3 Cl atoms per nm² (what changes is the conductor)", "Cl between two crystals of Al3Sc(111) (what changes is its amount)", "About 3 foreign atoms per nm² between two crystals of Al3Sc(111) (what changes is their element)"], "method": {"structure": "Plane-wave PAW r²SCAN in our DFT code, at 0 K, with a smooth cutoff centred on 450 eV and no spin–orbit coupling. The slab has 131 atoms and 87 Å², with vacuum beyond it and a dipole correction. Its crystals share one plane lattice, at which each bulk was relaxed along the normal. Each lead's outer planes keep that bulk's spacing, and the upper ones move as one block. The rest was relaxed with 12 k-points in the plane and 0.2 eV of Gaussian smearing, without spin.", "search": "The learned potentials PET-MAD-XS and PET-MAD proposed forms, in 1,440 relaxations and short anneals. Those varied each crystal's translation and twin, the foreign atoms' places, those of a compound's unlike atoms, and the number of each lead's atoms at its face (by whole formula units), which come from or go to its bulk. 2 of 4 independent searches ended within 0.01 J/m² of PET-MAD's lowest. r²SCAN relaxed 12 forms, and the lowest that kept both leads' crystals whole is given. The faces, their orientation and the repeat were chosen, and the foreign atoms were kept at the join and from forming a gas's molecules, so their loss wasn't tried.", "resistance": "Landauer transmission at zero bias between two semi-infinite perfect crystals, from plane-wave PAW DFT in our DFT code, in r²SCAN, PBEsol and LAK (the meta-GGA of Lebeda, Aschebrock and Kümmel), all on one structure. The junction's potential comes from a slab of 227 atoms, with about 15 Å or more of each crystal, k-points that span 38 Å or more, a Gaussian smearing of 0.1 eV and no search for lower electronic states. Each crystal's potential comes from a bulk run of its own. The plane waves fade out smoothly around 360 eV in r²SCAN, 390 eV in PBEsol and 570 eV in LAK. The conductance per area, G, is averaged over the electrons' energies at 300 K, with the atoms at rest, and is summed over 74 inequivalent k-points in r²SCAN, on a fixed mesh of 12×12. With G₁ and G₂ the perfect crystals' ballistic conductances, the specific resistance is 1/G − (1/G₁ + 1/G₂)/2, a formula that takes the arriving electrons' directions to be randomised. 1 fΩ m² is 10⁻¹⁵ Ω m².", "adhesion": "The work of separation is the least that was found for a cut at the join, with the foreign atoms free to take any place on either face, so a fast crack may need more. The leads' atoms only relax after each such move, though that can rebuild a face. None comes from or goes to the bulk on parting, so the faces keep any vacancies of the join. The potentials relaxed 692 partings, and r²SCAN their best 6. Those came from two independent searches, whose works agreed within 0.01 J/m². They tried other places for the foreign atoms only in cuts that ran among them or within about a plane of the nearest, though then from any depth, and only relaxed the other cuts. Each half keeps the stack's plane lattice, and was shaken and relaxed by r²SCAN, with no other search for reconstructions. The energies are single points with 22 k-points and 0.15 eV of smearing, extrapolated to none, each with a search for lower electronic states, which tries other magnetic orders in r²SCAN only. PBEsol and RPBE use r²SCAN's structures, scaled evenly to their own mean volume of the two leads."}, "checks_and_errors": {"resistance": "This method missed its lab check. On sharp joins of 27 pairs of elemental metals, the main method differed from the resistances measured in cold, mostly sputtered multilayers by a factor of 1.8 on average, with 16 too high, and several off by over threefold. A magnet counted by a quarter of the sum of its two spins' resistances. Without the 4 pairs that mix most in those samples the mean factor was 1.6. Where two pairs' measurements differ by over 75%, it ordered them rightly 83% of the time. Through a layer of h-BN it was many orders of magnitude under the one measurement, whose transferred sheet may not have been in clean contact. We found no usable measurement for a conducting liner, a residue or a compound's join. As a second code, SIESTA with TBtrans repeated 88 of our smaller junctions in PBEsol, on the same structures and by the same formula. Of those, 53 had a liner or residue, and 81 were drawn at random. It gave no result on 2 more. It hadn't finished 2 more. Our DFT code's whole resistance differed from SIESTA's by a median 1.9%, and by at most 17%.", "adhesion": "Works of adhesion missed our lab check, on 12 similar pairs, nearly all with Cu. Clean cells at 0 K differed from the measurements, most of which were made hot, by 99% of their size on average (10 too high).", "our_tests_of_these_stacks": "In 12 stacks, longer leads with refined k-points moved the resistance by under 4%, but by 9% through graphene. In eight, denser k-points moved the work by under 1%. The structure is far less sure. Nearly tied forms have differed twofold in resistance. In ten such joins a repeat of 1.6 to 2 times the area, with nearly the same amount, changed the resistance by a median 11% and by up to 33%. It changed the work by a median 11% and by up to 43%, except that the weakest join's doubled. Those changes include any misses of the searches. In 12 drawn at random, a search of twice the effort from another seed ended over 0.01 J/m² lower twice and higher twice, by up to 0.09 J/m² (about 4% of a typical work). ", "limits": "A join with foreign atoms is in the lowest form that was found with the conductors' faces free to rearrange, and not as a process would leave it. Leads of one conductor are aligned or twinned, so their clean join has no ordinary grain boundary and little or no resistance, whereas two conductors' has its own. The repeat is too small for wide islands. Semilocal functionals can make an oxide or a halide conduct too well."}, "layers_in_r²SCAN": {"lower Al3Sc": {"crystal": "L12", "surface_cells": 3, "principal_strains_in_the_plane_percent": [0.0, 0.0], "strain_along_the_normal_percent": 0.0}, "Cl": {"atoms": {"Cl": 3}, "atoms_per_nm2": 3.5, "range_of_their_heights_A": 1.16}, "upper Al3Sc": {"crystal": "L12", "surface_cells": 3, "principal_strains_in_the_plane_percent": [0.0, 0.0], "strain_along_the_normal_percent": 0.0, "least_angle_between_its_closest_rows_and_those_of_the_crystal_below_deg": 0, "orientation": "the lower lead's"}, "the_conductor's_atoms_at_the_join_beyond_two_perfect_faces": 8}, "resistance": {"by_method": {"r²SCAN": {"specific_resistance_fOhm_m2": 1.56, "conductance_per_fOhm_m2": 0.2927, "perfect_crystal's_ballistic_conductance_per_fOhm_m2": 0.54, "percent_of_channels_reflected": 45.8, "change_in_the_resistance_on_every_other_k_point_percent": 1.3}, "PBEsol": {"specific_resistance_fOhm_m2": 1.5, "conductance_per_fOhm_m2": 0.2987, "perfect_crystal's_ballistic_conductance_per_fOhm_m2": 0.541, "percent_of_channels_reflected": 44.8, "change_in_the_resistance_on_every_other_k_point_percent": -0.4}, "LAK": {"specific_resistance_fOhm_m2": 1.6, "conductance_per_fOhm_m2": 0.2895, "perfect_crystal's_ballistic_conductance_per_fOhm_m2": 0.54, "percent_of_channels_reflected": 46.4, "change_in_the_resistance_on_every_other_k_point_percent": -0.3}}, "range_across_methods_as_percent_of_their_mean": 6.5, "what_it_adds_to_a_via_of_10_by_10_nm_in_r²SCAN_ohm": 15.6}, "adhesion": {"the weakest cut": {"work_of_separation_J_m2": {"r²SCAN": 1.2, "PBEsol": 1.44, "RPBE": 0.86}, "Cl_atoms_on_each_half": {"lower": 0, "upper": 3}, "outer_layers_of_each_relaxed_half_ending_at_its_face": {"lower": "9 Al + 3 Sc / 9 Al + 3 Sc", "upper": "9 Al + 3 Sc / 6 Al + 2 Sc + 1 Cl (over 0.7 Å) / 2 Cl"}, "work_functions_of_the_parted_faces_in_r²SCAN_eV": {"lower half": 4.31, "upper half": 4.45}}}, "other_low_forms": [{"upper_lead's_orientation": "turned by 180° about the normal from the given form's", "r²SCAN_energy_over_the_given_form_J_m2": 0.003, "r²SCAN_specific_resistance_fOhm_m2": 1.96}, {"r²SCAN_energy_over_the_given_form_J_m2": 0.015, "r²SCAN_specific_resistance_fOhm_m2": 1.89}], "with_copper_for_comparison": {"Cu(111) | about 3 Cl atoms per nm² | Cu(111)": {"specific_resistance_fOhm_m2": {"r²SCAN": 0.393, "PBEsol": 0.374, "LAK": 0.411}, "work_of_separation_J_m2": {"r²SCAN": 1.85, "PBEsol": 2.05, "RPBE": 1.1}}}, "bonds_and_charges_in_r²SCAN": {"Cl": {"its_atoms": {"Cl": {"atoms": 3, "mean_bader_charge_e": -0.97}}, "their_neighbours": {"Cl-Al": {"shortest_A": 2.35, "within_2.68_A": {"for_each_atom": 1.3, "mean_A": 2.45}}, "Cl-Cl": {"shortest_A": 2.99}, "Cl-Sc": {"shortest_A": 2.54, "within_2.96_A": {"for_each_atom": 1.7, "mean_A": 2.63}}}, "the_leads'_atoms_within_its_range_of_heights": {"Al": {"atoms": 6, "mean_bader_charge_e": -0.31}, "Sc": {"atoms": 2, "mean_bader_charge_e": 1.36}}, "the_leads'_atoms_that_it_touches_beyond_that_range": {"Al": {"atoms": 3, "mean_bader_charge_e": -0.19}, "Sc": {"atoms": 3, "mean_bader_charge_e": 1.33}}}, "the leads' deeper relaxed planes": {"lower Al3Sc": {"Al": {"atoms": 18, "mean_bader_charge_e": -0.42}, "Sc": {"atoms": 6, "mean_bader_charge_e": 1.27}}, "upper Al3Sc": {"Sc": {"atoms": 6, "mean_bader_charge_e": 1.27}, "Al": {"atoms": 18, "mean_bader_charge_e": -0.43}}}, "net_bader_charge_e_per_nm2": {"Cl": -3.3}}, "notes": ["From the bottom up, the repeat's layers of atoms around the Cl are 9 Al + 3 Sc / 9 Al + 3 Sc / 6 Al + 2 Cl + 2 Sc (over 0.6 Å) / 1 Cl / 9 Al + 3 Sc, with 2.4, 2.3, 0.7 and 1.9 Å between their mean heights. The plane there that the fewest bonds between the leads' atoms cross has 62% as many as in the lower crystal, counting a bond as fading from 2.98 to 3.32 Å."], "structure": {"about": "The relaxed slab. Its first 24 atoms and its next 24 are perfect crystal, which the lower and the upper lead continue.", "cell_A": [[10.0101, 0.0, 0.0], [-5.005, 8.669, 0.0], [0.0, 0.0, 37.0]], "atoms_A": [["Al", -1.668, 5.779, 8.859], ["Al", 3.337, 2.89, 8.859], ["Al", 8.342, 0.0, 8.859], ["Al", 0.834, 1.445, 8.859], ["Al", 0.834, 7.224, 8.859], ["Al", 5.839, 4.334, 8.859], ["Al", 0.834, 4.334, 8.859], ["Al", 5.839, 1.445, 8.859], ["Al", -4.171, 7.224, 8.859], ["Sc", -1.668, 2.89, 8.859], ["Sc", 3.337, 0.0, 8.859], ["Sc", 3.337, 5.779, 8.859], ["Al", 1.668, 0.0, 6.5], ["Al", 1.668, 5.779, 6.5], ["Al", 6.673, 2.89, 6.5], ["Al", -0.834, 4.334, 6.5], ["Al", 4.171, 1.445, 6.5], ["Al", 4.171, 7.224, 6.5], ["Al", -0.834, 7.224, 6.5], ["Al", 4.171, 4.334, 6.5], ["Al", -0.834, 1.445, 6.5], ["Sc", -3.337, 5.779, 6.5], ["Sc", 1.668, 2.89, 6.5], ["Sc", 6.673, 0.0, 6.5], ["Sc", 6.718, 0.167, 27.964], ["Sc", -3.292, 5.946, 27.964], ["Sc", 1.713, 3.056, 27.964], ["Al", -0.79, 1.611, 27.964], ["Al", -0.79, 7.391, 27.964], ["Al", 4.215, 4.501, 27.964], ["Al", 4.215, 7.391, 27.964], ["Al", -0.79, 4.501, 27.964], ["Al", 4.215, 1.611, 27.964], ["Al", 6.718, 3.056, 27.964], ["Al", 1.713, 0.167, 27.964], ["Al", 1.713, 5.946, 27.964], ["Sc", 3.381, 5.946, 30.324], ["Sc", -1.624, 3.056, 30.324], ["Sc", 3.381, 0.167, 30.324], ["Al", -4.126, 7.391, 30.324], ["Al", 0.879, 4.501, 30.324], ["Al", 5.884, 1.611, 30.324], ["Al", 5.884, 4.501, 30.324], ["Al", 0.879, 1.611, 30.324], ["Al", 0.879, 7.391, 30.324], ["Al", 8.386, 0.167, 30.324], ["Al", -1.624, 5.946, 30.324], ["Al", 3.381, 3.056, 30.324], ["Al", -1.647, 5.786, 16.052], ["Al", 5.815, 4.393, 16.072], ["Al", 3.332, 8.651, 15.951], ["Al", 0.866, 1.371, 15.87], ["Al", 0.876, 7.254, 15.976], ["Al", -2.504, 4.475, 18.433], ["Al", 0.73, 4.436, 15.764], ["Al", 5.862, 1.465, 16.023], ["Al", -4.184, 7.327, 16.096], ["Sc", 8.307, 2.928, 16.0], ["Sc", -1.604, 8.649, 15.949], ["Sc", 3.33, 5.778, 16.048], ["Al", -3.304, 8.65, 13.58], ["Al", 1.692, 5.797, 13.591], ["Al", 6.642, 2.889, 13.626], ["Al", -0.894, 4.311, 13.546], ["Al", 4.171, 1.426, 13.56], ["Al", 4.16, 7.222, 13.629], ["Al", -0.816, 7.204, 13.602], ["Al", 4.172, 4.36, 13.607], ["Al", 9.151, 1.447, 13.632], ["Sc", -3.335, 5.786, 13.662], ["Sc", 1.656, 2.892, 13.587], ["Sc", 6.658, 0.005, 13.58], ["Al", -0.007, 2.887, 11.221], ["Al", 5.002, -0.007, 11.217], ["Al", 5.011, 5.783, 11.238], ["Al", -2.499, 7.226, 11.237], ["Al", 2.508, 4.343, 11.23], ["Al", 7.507, 1.457, 11.228], ["Al", 2.506, 1.439, 11.225], ["Al", 2.51, 7.223, 11.223], ["Al", -2.51, 4.339, 11.232], ["Sc", -0.005, 0.001, 11.262], ["Sc", 0.001, 5.779, 11.239], ["Sc", 5.007, 2.893, 11.24], ["Sc", 6.697, 0.15, 20.803], ["Sc", -3.287, 5.933, 20.828], ["Sc", 1.737, 3.072, 20.856], ["Al", -0.762, 1.552, 20.91], ["Al", -0.838, 7.425, 20.787], ["Al", 4.209, 4.529, 20.831], ["Al", 1.599, 0.103, 20.966], ["Al", -0.775, 4.482, 20.809], ["Al", 4.32, 1.659, 21.01], ["Al", 6.757, 3.042, 20.79], ["Al", 4.222, 7.399, 20.763], ["Al", 1.698, 5.942, 20.857], ["Sc", 3.371, 5.944, 23.226], ["Sc", -1.624, 3.068, 23.223], ["Sc", 3.382, 0.169, 23.222], ["Al", -4.132, 7.37, 23.232], ["Al", 0.876, 4.502, 23.228], ["Al", 5.917, 1.597, 23.249], ["Al", 5.871, 4.491, 23.192], ["Al", 0.882, 1.629, 23.256], ["Al", 0.874, 7.379, 23.192], ["Al", 8.398, 0.168, 23.204], ["Al", -1.611, 5.949, 23.187], ["Al", 3.38, 3.07, 23.241], ["Sc", 5.054, 3.061, 25.582], ["Sc", 0.041, 0.162, 25.587], ["Sc", 0.04, 5.953, 25.575], ["Al", -2.458, 4.506, 25.591], ["Al", 2.544, 1.617, 25.599], ["Al", 2.541, 7.392, 25.59], ["Al", 7.555, 1.608, 25.593], ["Al", -2.462, 7.387, 25.591], ["Al", 2.54, 4.498, 25.599], ["Al", 5.048, 5.944, 25.595], ["Al", 0.048, 3.058, 25.599], ["Al", 5.049, 0.168, 25.598], ["Cl", -0.136, 1.939, 17.994], ["Al", 2.655, 7.429, 18.397], ["Sc", 0.034, 5.904, 18.417], ["Cl", 1.899, 4.297, 17.802], ["Al", 5.032, 5.951, 18.44], ["Al", -2.541, 7.263, 18.364], ["Cl", 2.751, 1.675, 18.959], ["Al", 3.441, 2.819, 15.793], ["Al", 7.495, 1.453, 18.398], ["Sc", 4.999, 2.965, 18.433], ["Al", 5.134, 0.017, 18.362]]}, "run_times": ["r²SCAN relaxation of a bulk crystal, in our DFT code (4 atoms): 8 s on 16 vCPUs (AMD EPYC).", "r²SCAN relaxation of the bulk crystals on their common plane lattice, in our DFT code (4 atoms): 22 s on 16 vCPUs (AMD EPYC).", "search for the stack's forms with the learned potentials PET-MAD-XS and PET-MAD, 4 runs (119 to 131 atoms): 1,905 to 4,078 s each on 16 vCPUs (AMD EPYC).", "r²SCAN relaxation of the stack, in our DFT code, 12 runs (119 to 131 atoms): 154 to 914 s each on 16 vCPUs (AMD EPYC, Intel Xeon).", "r²SCAN single point of a strained bulk crystal, in our DFT code (4 atoms): 35 s on 16 vCPUs (AMD EPYC).", "r²SCAN single point, in our DFT code, 3 runs (131 atoms): 33 to 34 s each on one H100.", "search for the weakest cut with the learned potentials PET-MAD-XS and PET-MAD, 2 runs (131 atoms): 199 to 209 s each on 16 vCPUs (AMD EPYC).", "r²SCAN relaxation of one of the parted halves, in our DFT code, 12 runs (60 to 71 atoms): 52 to 192 s each on 16 vCPUs (AMD EPYC, Intel Xeon).", "r²SCAN single point, in our DFT code, 2 runs (60 to 71 atoms): 554 to 686 s each on 16 vCPUs (Intel Xeon).", "PBEsol relaxation of a bulk crystal, in our DFT code (4 atoms): 8 s on 16 vCPUs (AMD EPYC).", "PBEsol single point, in our DFT code, 2 runs (60 to 71 atoms): 283 to 364 s each on 16 vCPUs (Intel Xeon).", "RPBE relaxation of a bulk crystal, in our DFT code (4 atoms): 12 s on 16 vCPUs (AMD EPYC).", "RPBE single point, in our DFT code, 2 runs (60 to 71 atoms): 174 to 276 s each on 16 vCPUs (AMD EPYC, Intel Xeon).", "PBEsol single point, in our DFT code (131 atoms): 21 s on one H100.", "RPBE single point, in our DFT code (131 atoms): 23 s on one H100.", "r²SCAN transmission in our DFT code, 3 runs (227 atoms): 57 to 73 s each on one H100.", "PBEsol transmission in our DFT code (227 atoms): 67 s on one H100.", "LAK transmission in our DFT code (227 atoms): 108 s on one H100."]}